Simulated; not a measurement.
{"material": "WGe₂ on InP(110)", "family": "semiconductors under one contact", "design": {"semiconductor": "InP", "face": "(110)", "contact": "WGe2"}, "name": "WGe₂ on InP(110)", "semiconductor": "InP", "semiconductor_face": "(110)", "contact": "WGe2", "contact_structure": "MoSi₂ type", "contact_space_group": "I4/mmm", "spin": "none, so any magnetic order is left out", "terminating_element": null, "segregated_element": null, "method": "Periodic cells of alternating semiconductor and contact, each with two interfaces and its own orientation of the contact, which takes the strain. The learned potential PET-MAD chose each cell's endings and arrangement. Our DFT code then relaxed all but the semiconductor's middle in r²SCAN (PAW, 480 eV). A barrier joins r²SCAN's Fermi level to the bulk's HSE06 band edges through the electrostatic potential in that middle, with spin–orbit coupling in the valence edge. It and the interface energy are means of the cell's two interfaces. The interface energy is against the bulk semiconductor and the strained contact, whose strain energy is the learned potential's, at the chemical potentials given, which are in the middle of any range that is left free, and against the pure element for any added atoms. That with no reservoir has each cell at the potentials that favour it least, of those that the two crystals allow. A relaxation has settled once its forces are under 0.12 eV/Å and the next step promises under 0.03 eV, or once they are under 0.35 eV/Å and two steps have gained under 0.03 eV.", "check_against_measurements": {"summary": "The calculated electron barriers were compared with 84 published values, for cleanly laid metals and a few silicides on 16 semiconductors, and their difference between two semiconductors under one contact was 0.42 eV off (root mean square), or 0.38 eV without two partly finished cases. Diamond, SiC, GaN and ZnO were then set aside, as their barriers had been 0.6 to 1.2 eV off in separate checks of changing the contact, and on the other eleven it was 0.30 eV off, against 0.58 eV for predicting none, with barriers that were 0.16 eV too low on average, and nearly 0.4 eV on ZnS, ZnTe and CdTe. The difference between two contacts on one III–V crystal was worse than predicting none, and so was that between two nitrides or other such compounds on Si or Ge. On Ge, counting a later comparison, six of the seven contacts that were calculated under 0.35 eV measure 0.49 to 0.60. The ordered alloys, InAs, GaSb, AlSb, AlP, BP, BAs, BeTe, CdSe, the polar faces of CdS, compound contacts on any of these but Si and Ge, hole barriers, interface energies and the effect of changing the face are unchecked.", "properties": {"electron barrier": {"bar": "missed, with an error in a change of 0.42 eV, against a bar of 0.40 and 1.50 for predicting no change, once two partly finished cases are counted", "least_change_taken_as_resolved": "0.45 eV"}}, "failed": {"a barrier's change between two contacts on one III–V crystal": "an error in a change of 0.22 eV, against a bar of 0.40 and 0.17 for predicting no change", "a barrier's change between two nitrides or other such compounds on Si or Ge": "an error in a change of 0.36 eV, against a bar of 0.40 and 0.26 for predicting no change"}}, "notes": ["every interface is clean and at 0 K; the search lets the outer 3 to 4 Å of each crystal mix, which for a reactive metal can take up most or all of the contact, as that may be only 11 Å thick", "the search is short and can miss the lowest arrangement, and the barriers have no image lowering or band bending", "the k-mesh is shifted to leave out the zone's centre, so states at a band's very edge aren't sampled; a negative barrier means that the Fermi level lies in the band, and its size is rough", "VASP supplied the band edges' small steps from the k-mesh to the true extrema, and the spin–orbit shift"], "electron_barrier_eV": 0.22, "hole_barrier_eV": 1.12, "hse06_band_gap_eV": 1.34, "interface_energy_J_per_m2": 1.23, "interface_energy_with_no_reservoir_J_per_m2": 1.27, "values_are": "means over the cells", "cells_without_a_result": 0, "barrier_standard_error_eV": 0.07, "barrier_standard_error_is": "from the 0.14 eV by which such a contact's cells usually scatter", "chemical_potentials_against_the_elements_eV": {"In": -0.38, "P": -0.38, "W": 0.13, "Ge": 0.13}, "cells": [{"contact_face": "(001)", "contact_strains_percent": [2.6, -3.3], "area_angstrom2": 98.6, "formula": "Ge72In52P54W36", "electron_barrier_eV": 0.12, "hole_barrier_eV": 1.22, "interface_energy_J_per_m2": 1.01, "k_mesh": [4, 4, 1], "largest_force_eV_per_angstrom": 0.078, "relaxation_settled": true, "thickest_mixed_layer_angstrom": 0.2, "contact_atoms": 108, "contact_atoms_over_3.6_angstrom_from_the_semiconductors": 82, "structure_from_the_learned_potential": {"lattice_angstrom": [[8.349, 5.904, 0.0], [-8.349, 5.904, 0.0], [5.065, -1.644, 45.084]], "species": ["Ge", "Ge", "Ge", "Ge", "Ge", "Ge", "Ge", "Ge", "Ge", "W", "W", "W", "W", "W", "W", "W", "W", "W", "Ge", "Ge", "Ge", "Ge", "Ge", "Ge", "Ge", "Ge", "P", "Ge", "P", "P", "P", "In", "In", "In", "P", "In", "In", "P", "In", "In", "P", "In", "P", "P", "P", "P", "P", "P", "In", "In", "In", "In", "P", "In", "In", "In", "In", "P", "P", "P", "In", "In", "In", "In", "P", "P", "P", "P", "In", "In", "In", "In", "P", "P", "P", "P", "In", "In", "In", "In", "P", "P", "P", "P", "In", "In", "In", "In", "P", "P", "P", "P", "In", "In", "In", "In", "P", "P", "P", "P", "In", "In", "In", "In", "P", "P", "P", "P", "In", "In", "In", "In", "P", "P", "P", "P", "P", "In", "P", "P", "In", "In", "P", "In", "In", "P", "In", "In", "In", "P", "P", "P", "Ge", "P", "Ge", "Ge", "Ge", "Ge", "Ge", "Ge", "Ge", "Ge", "W", "W", "W", "W", "W", "W", "W", "W", "W", "Ge", "Ge", "Ge", "Ge", "Ge", "Ge", "Ge", "Ge", "Ge", "Ge", "Ge", "Ge", "Ge", "Ge", "Ge", "Ge", "Ge", "Ge", "W", "W", "W", "W", "W", "W", "W", "W", "W", "Ge", "Ge", "Ge", "Ge", "Ge", "Ge", "Ge", "Ge", "Ge", "Ge", "Ge", "Ge", "Ge", "Ge", "Ge", "Ge", "Ge", "Ge", "W", "W", "W", "W", "W", "W", "W", "W", "W", "Ge", "Ge", "Ge", "Ge", "Ge", "Ge", "Ge", "Ge", "Ge"], "cartesian_positions_angstrom": [[-0.019, 10.786, -18.802], [3.712, 4.188, -18.795], [2.748, 8.797, -18.795], [-1.879, 8.123, -18.781], [-3.731, 5.516, -18.769], [1.841, 1.582, -18.743], [5.567, 6.817, -18.727], [0.886, 6.17, -18.696], [-0.929, 3.566, -18.609], [0.426, 8.522, -17.553], [3.243, 6.494, -17.537], [-3.305, 3.224, -17.534], [6.026, 4.492, -17.53], [1.436, 3.862, -17.509], [-6.058, 5.198, -17.51], [-4.193, 7.789, -17.497], [-0.451, 1.224, -17.482], [-1.457, 5.894, -17.466], [2.804, 8.81, -16.1], [3.66, 4.132, -16.089], [-0.019, 10.779, -16.077], [-1.88, 8.12, -16.061], [-3.742, 5.432, -16.049], [1.804, 1.604, -15.994], [1.171, 6.619, -15.947], [5.264, 6.336, -15.919], [-1.826, 2.363, -15.768], [-0.172, 4.592, -15.605], [4.07, 4.213, -13.676], [0.012, 10.403, -13.676], [-4.034, 4.74, -13.638], [-2.042, 8.839, -13.526], [2.214, 9.101, -13.523], [2.055, 2.602, -13.473], [0.079, 4.251, -13.311], [-2.148, 3.056, -13.298], [4.09, 5.828, -11.616], [2.142, 7.468, -11.553], [8.326, 5.888, -11.514], [0.062, 6.001, -11.464], [6.188, 7.277, -11.435], [-4.082, 5.969, -11.42], [-2.021, 7.442, -11.416], [-6.253, 7.267, -11.302], [4.154, 4.437, -9.441], [0.015, 10.329, -9.408], [-0.001, 4.444, -9.411], [-4.131, 4.418, -9.391], [2.117, 8.868, -9.396], [-2.074, 2.92, -9.37], [-2.084, 8.901, -9.338], [2.075, 2.969, -9.334], [2.089, 7.38, -7.322], [4.17, 5.9, -7.315], [0.015, 11.799, -7.303], [-0.002, 5.905, -7.299], [-4.166, 5.899, -7.296], [-2.087, 7.38, -7.3], [6.273, 7.359, -7.296], [-6.252, 7.37, -7.286], [-2.087, 8.855, -5.218], [2.087, 2.952, -5.218], [2.087, 8.855, -5.218], [-2.087, 2.952, -5.218], [-4.174, 4.428, -5.218], [0.0, 10.331, -5.218], [0.0, 4.428, -5.218], [4.174, 4.428, -5.218], [0.0, 0.0, -3.131], [4.174, 5.904, -3.131], [-4.174, 5.904, -3.131], [0.0, 5.904, -3.131], [-2.087, 7.38, -3.131], [-6.262, 7.38, -3.131], [2.087, 7.38, -3.131], [6.262, 7.38, -3.131], [2.087, 2.952, -1.044], [-2.087, 2.952, -1.044], [-2.087, 8.855, -1.044], [2.087, 8.855, -1.044], [0.0, 10.331, -1.044], [4.174, 4.428, -1.044], [-4.174, 4.428, -1.044], [0.0, 4.428, -1.044], [4.174, 5.904, 1.044], [0.0, 5.904, 1.044], [-8.349, 5.904, 1.044], [-4.174, 5.904, 1.044], [-6.262, 7.38, 1.044], [6.262, 7.38, 1.044], [-2.087, 7.38, 1.044], [2.087, 7.38, 1.044], [-2.087, 2.952, 3.131], [2.087, 8.855, 3.131], [2.087, 2.952, 3.131], [-2.087, 8.855, 3.131], [4.174, 4.428, 3.131], [0.0, 4.428, 3.131], [0.0, 10.331, 3.131], [-4.174, 4.428, 3.131], [0.0, 5.904, 5.218], [-4.174, 5.904, 5.218], [4.174, 5.904, 5.218], [0.0, 0.0, 5.218], [6.262, 7.38, 5.218], [2.087, 7.38, 5.218], [-6.262, 7.38, 5.218], [-2.087, 7.38, 5.218], [-2.1, 8.903, 7.252], [2.064, 2.979, 7.26], [2.1, 8.865, 7.297], [-2.09, 2.93, 7.297], [-4.151, 4.418, 7.311], [-0.0, 10.33, 7.321], [-0.014, 4.448, 7.332], [4.143, 4.446, 7.354], [-6.28, 7.269, 9.222], [-4.108, 5.973, 9.336], [-2.044, 7.443, 9.331], [6.164, 7.28, 9.354], [0.041, 6.008, 9.381], [8.3, 5.885, 9.428], [2.124, 7.472, 9.461], [4.068, 5.83, 9.531], [-2.172, 3.063, 11.214], [0.055, 4.254, 11.224], [2.027, 2.601, 11.394], [2.188, 9.1, 11.434], [-2.072, 8.835, 11.441], [-4.06, 4.743, 11.555], [-0.016, 10.396, 11.591], [4.042, 4.211, 11.592], [-0.211, 4.583, 13.52], [-1.854, 2.366, 13.682], [5.231, 6.341, 13.83], [1.133, 6.609, 13.864], [1.771, 1.596, 13.908], [-3.777, 5.429, 13.961], [-1.914, 8.115, 13.971], [-0.05, 10.772, 13.989], [3.632, 4.129, 14.003], [2.768, 8.804, 14.007], [-1.49, 5.893, 15.378], [-0.486, 1.221, 15.398], [-4.227, 7.789, 15.414], [-6.09, 5.195, 15.422], [1.404, 3.86, 15.42], [5.992, 4.49, 15.442], [-3.341, 3.221, 15.445], [3.21, 6.494, 15.453], [0.393, 8.52, 15.468], [-0.963, 3.563, 16.52], [0.852, 6.167, 16.613], [5.531, 6.815, 16.64], [1.807, 1.58, 16.656], [-3.766, 5.514, 16.682], [-1.914, 8.123, 16.694], [2.714, 8.794, 16.708], [3.677, 4.186, 16.71], [-0.053, 10.781, 16.717], [5.982, 4.536, 18.119], [-0.514, 1.283, 18.099], [1.323, 3.876, 18.098], [0.405, 8.452, 18.118], [-6.081, 5.19, 18.114], [-4.229, 7.804, 18.113], [3.193, 6.495, 18.113], [-3.276, 3.215, 18.108], [-1.44, 5.82, 18.095], [-1.914, 8.138, 19.472], [-0.054, 10.767, 19.466], [1.804, 1.581, 19.469], [0.871, 6.17, 19.455], [2.726, 8.797, 19.472], [-3.766, 5.517, 19.464], [3.659, 4.202, 19.466], [5.516, 6.827, 19.452], [-0.98, 3.551, 19.448], [5.976, 4.527, 20.793], [-0.517, 1.247, 20.778], [1.342, 3.873, 20.78], [0.41, 8.467, 20.785], [-6.082, 5.186, 20.791], [-4.227, 7.808, 20.796], [3.196, 6.496, 20.781], [-3.3, 3.217, 20.779], [-1.445, 5.844, 20.78], [-1.906, 8.137, 22.221], [-0.052, 10.761, 22.218], [1.801, 1.578, 22.216], [0.875, 6.168, 22.207], [2.729, 8.791, 22.213], [-3.763, 5.511, 22.218], [3.657, 4.203, 22.221], [5.513, 6.828, 22.208], [-0.98, 3.546, 22.201], [-1.445, 5.843, 23.529], [0.411, 8.465, 23.536], [-6.08, 5.186, 23.547], [1.335, 3.876, 23.535], [3.188, 6.496, 23.528], [-3.301, 3.222, 23.531], [-4.229, 7.813, 23.552], [5.971, 4.529, 23.544], [-0.522, 1.252, 23.524], [-1.926, 8.137, 24.9], [-0.056, 10.757, 24.885], [1.824, 1.572, 24.89], [0.87, 6.162, 24.886], [2.734, 8.798, 24.88], [-3.763, 5.543, 24.898], [3.66, 4.177, 24.904], [5.505, 6.81, 24.878], [-0.981, 3.548, 24.882]]}, "structure_relaxed_in_r2scan": {"lattice_angstrom": [[8.349, 5.904, 0.0], [-8.349, 5.904, 0.0], [5.079, -1.618, 45.102]], "species": ["Ge", "Ge", "Ge", "Ge", "Ge", "Ge", "Ge", "Ge", "Ge", "W", "W", "W", "W", "W", "W", "W", "W", "W", "Ge", "Ge", "Ge", "Ge", "Ge", "Ge", "Ge", "Ge", "P", "Ge", "P", "P", "P", "In", "In", "In", "P", "In", "In", "P", "In", "In", "P", "In", "P", "P", "P", "P", "P", "P", "In", "In", "In", "In", "P", "In", "In", "In", "In", "P", "P", "P", "In", "In", "In", "In", "P", "P", "P", "P", "In", "In", "In", "In", "P", "P", "P", "P", "In", "In", "In", "In", "P", "P", "P", "P", "In", "In", "In", "In", "P", "P", "P", "P", "In", "In", "In", "In", "P", "P", "P", "P", "In", "In", "In", "In", "P", "P", "P", "P", "In", "In", "In", "In", "P", "P", "P", "P", "P", "In", "P", "P", "In", "In", "P", "In", "In", "P", "In", "In", "In", "P", "P", "P", "Ge", "P", "Ge", "Ge", "Ge", "Ge", "Ge", "Ge", "Ge", "Ge", "W", "W", "W", "W", "W", "W", "W", "W", "W", "Ge", "Ge", "Ge", "Ge", "Ge", "Ge", "Ge", "Ge", "Ge", "Ge", "Ge", "Ge", "Ge", "Ge", "Ge", "Ge", "Ge", "Ge", "W", "W", "W", "W", "W", "W", "W", "W", "W", "Ge", "Ge", "Ge", "Ge", "Ge", "Ge", "Ge", "Ge", "Ge", "Ge", "Ge", "Ge", "Ge", "Ge", "Ge", "Ge", "Ge", "Ge", "W", "W", "W", "W", "W", "W", "W", "W", "W", "Ge", "Ge", "Ge", "Ge", "Ge", "Ge", "Ge", "Ge", "Ge"], "cartesian_positions_angstrom": [[-0.037, 10.746, -18.792], [3.679, 4.151, -18.785], [2.745, 8.765, -18.79], [-1.889, 8.073, -18.757], [-3.737, 5.466, -18.774], [1.822, 1.555, -18.757], [5.537, 6.761, -18.651], [0.871, 6.142, -18.589], [-0.934, 3.52, -18.604], [0.41, 8.506, -17.522], [3.226, 6.458, -17.483], [-3.284, 3.183, -17.516], [6.002, 4.432, -17.499], [1.413, 3.808, -17.511], [-6.048, 5.178, -17.499], [-4.231, 7.73, -17.472], [-0.448, 1.185, -17.457], [-1.501, 5.837, -17.451], [2.918, 8.856, -16.13], [3.566, 4.104, -16.093], [-0.091, 10.76, -16.061], [-1.763, 8.018, -16.025], [-3.699, 5.388, -16.011], [1.746, 1.628, -15.979], [1.362, 6.99, -15.615], [5.157, 6.151, -15.719], [-1.882, 2.2, -15.752], [0.042, 4.895, -15.571], [4.062, 4.194, -13.694], [-0.005, 10.417, -13.683], [-4.065, 4.695, -13.657], [-2.045, 8.829, -13.564], [2.148, 9.042, -13.557], [2.025, 2.582, -13.499], [0.078, 4.27, -13.339], [-2.126, 3.077, -13.362], [4.097, 5.828, -11.638], [2.146, 7.468, -11.534], [8.321, 5.911, -11.529], [0.066, 5.994, -11.476], [6.188, 7.304, -11.475], [-4.084, 5.966, -11.449], [-2.023, 7.436, -11.441], [-6.252, 7.273, -11.312], [4.162, 4.442, -9.454], [0.008, 10.336, -9.424], [-0.002, 4.442, -9.415], [-4.136, 4.426, -9.404], [2.114, 8.875, -9.396], [-2.08, 2.919, -9.396], [-2.083, 8.89, -9.362], [2.082, 2.974, -9.345], [2.088, 7.384, -7.316], [4.174, 5.899, -7.332], [0.012, 11.799, -7.32], [-0.002, 5.9, -7.313], [-4.164, 5.901, -7.311], [-2.086, 7.386, -7.301], [6.271, 7.368, -7.3], [-6.254, 7.374, -7.286], [-2.087, 8.855, -5.218], [2.087, 2.952, -5.218], [2.087, 8.855, -5.218], [-2.087, 2.952, -5.218], [-4.174, 4.428, -5.218], [0.0, 10.331, -5.218], [0.0, 4.428, -5.218], [4.174, 4.428, -5.218], [0.0, 0.0, -3.131], [4.174, 5.904, -3.131], [-4.174, 5.904, -3.131], [0.0, 5.904, -3.131], [-2.087, 7.38, -3.131], [-6.262, 7.38, -3.131], [2.087, 7.38, -3.131], [6.262, 7.38, -3.131], [2.087, 2.952, -1.044], [-2.087, 2.952, -1.044], [-2.087, 8.855, -1.044], [2.087, 8.855, -1.044], [0.0, 10.331, -1.044], [4.174, 4.428, -1.044], [-4.174, 4.428, -1.044], [0.0, 4.428, -1.044], [4.174, 5.904, 1.044], [0.0, 5.904, 1.044], [-8.349, 5.904, 1.044], [-4.174, 5.904, 1.044], [-6.262, 7.38, 1.044], [6.262, 7.38, 1.044], [-2.087, 7.38, 1.044], [2.087, 7.38, 1.044], [-2.087, 2.952, 3.131], [2.087, 8.855, 3.131], [2.087, 2.952, 3.131], [-2.087, 8.855, 3.131], [4.174, 4.428, 3.131], [0.0, 4.428, 3.131], [0.0, 10.331, 3.131], [-4.174, 4.428, 3.131], [0.0, 5.904, 5.218], [-4.174, 5.904, 5.218], [4.174, 5.904, 5.218], [0.0, 0.0, 5.218], [6.262, 7.38, 5.218], [2.087, 7.38, 5.218], [-6.262, 7.38, 5.218], [-2.087, 7.38, 5.218], [-2.093, 8.897, 7.269], [2.074, 2.99, 7.265], [2.103, 8.877, 7.297], [-2.09, 2.931, 7.312], [-4.149, 4.43, 7.312], [-0.001, 10.34, 7.323], [-0.012, 4.452, 7.325], [4.156, 4.456, 7.353], [-6.267, 7.281, 9.222], [-4.099, 5.976, 9.352], [-2.039, 7.445, 9.349], [6.176, 7.312, 9.384], [0.051, 6.006, 9.382], [8.307, 5.917, 9.427], [2.132, 7.476, 9.438], [4.083, 5.836, 9.541], [-2.142, 3.092, 11.264], [0.061, 4.284, 11.245], [2.003, 2.592, 11.406], [2.129, 9.055, 11.457], [-2.065, 8.843, 11.468], [-4.083, 4.706, 11.559], [-0.024, 10.43, 11.585], [4.039, 4.202, 11.597], [0.026, 4.914, 13.476], [-1.898, 2.224, 13.657], [5.142, 6.178, 13.629], [1.34, 7.014, 13.517], [1.72, 1.644, 13.885], [-3.725, 5.406, 13.913], [-1.784, 8.038, 13.929], [-0.105, 10.776, 13.962], [3.547, 4.128, 13.994], [2.896, 8.878, 14.032], [-1.527, 5.857, 15.354], [-0.474, 1.205, 15.362], [-4.254, 7.752, 15.378], [-6.068, 5.199, 15.398], [1.394, 3.825, 15.415], [5.985, 4.454, 15.401], [-3.304, 3.202, 15.419], [3.205, 6.479, 15.386], [0.388, 8.525, 15.426], [-0.956, 3.539, 16.508], [0.85, 6.16, 16.49], [5.515, 6.781, 16.558], [1.8, 1.574, 16.661], [-3.761, 5.486, 16.678], [-1.912, 8.094, 16.66], [2.724, 8.784, 16.692], [3.659, 4.171, 16.688], [-0.057, 10.765, 16.696], [5.975, 4.522, 18.106], [-0.529, 1.261, 18.089], [1.312, 3.883, 18.091], [0.403, 8.425, 18.107], [-6.085, 5.17, 18.114], [-4.23, 7.788, 18.109], [3.183, 6.473, 18.09], [-3.271, 3.185, 18.099], [-1.421, 5.799, 18.081], [-1.923, 8.116, 19.468], [-0.053, 10.746, 19.459], [1.808, 1.558, 19.464], [0.872, 6.152, 19.44], [2.727, 8.775, 19.463], [-3.768, 5.497, 19.457], [3.666, 4.18, 19.463], [5.515, 6.807, 19.436], [-0.984, 3.53, 19.434], [5.974, 4.508, 20.79], [-0.519, 1.231, 20.775], [1.341, 3.855, 20.774], [0.409, 8.45, 20.781], [-6.082, 5.169, 20.797], [-4.23, 7.788, 20.798], [3.191, 6.478, 20.772], [-3.302, 3.202, 20.774], [-1.446, 5.824, 20.773], [-1.909, 8.12, 22.231], [-0.054, 10.744, 22.234], [1.799, 1.562, 22.229], [0.87, 6.149, 22.207], [2.728, 8.77, 22.223], [-3.764, 5.495, 22.231], [3.658, 4.184, 22.232], [5.511, 6.812, 22.216], [-0.979, 3.53, 22.208], [-1.442, 5.826, 23.54], [0.421, 8.444, 23.545], [-6.083, 5.169, 23.569], [1.332, 3.859, 23.546], [3.183, 6.473, 23.539], [-3.296, 3.204, 23.546], [-4.231, 7.793, 23.573], [5.975, 4.515, 23.561], [-0.523, 1.231, 23.539], [-1.936, 8.147, 24.913], [-0.064, 10.74, 24.915], [1.83, 1.546, 24.906], [0.872, 6.149, 24.896], [2.727, 8.787, 24.901], [-3.777, 5.527, 24.916], [3.681, 4.161, 24.924], [5.504, 6.788, 24.895], [-0.982, 3.532, 24.891]]}}, {"contact_face": "(001)", "contact_strains_percent": [2.6, -3.3], "area_angstrom2": 98.6, "formula": "Ge64In52P52W27", "electron_barrier_eV": 0.39, "hole_barrier_eV": 0.95, "interface_energy_J_per_m2": 1.17, "rough_electron_barriers_at_the_semiconductors_upper_and_lower_faces_from_the_field_in_its_middle_eV": [0.55, 0.22], "k_mesh": [4, 2, 1], "largest_force_eV_per_angstrom": 0.086, "relaxation_settled": true, "thickest_mixed_layer_angstrom": 0.1, "contact_atoms": 91, "contact_atoms_over_3.6_angstrom_from_the_semiconductors": 69, "structure_from_the_learned_potential": {"lattice_angstrom": [[4.174, 5.904, 0.0], [-12.523, 5.904, 0.0], [6.23, 0.387, 42.92]], "species": ["W", "W", "W", "W", "W", "W", "W", "W", "W", "Ge", "Ge", "Ge", "Ge", "Ge", "Ge", "Ge", "Ge", "Ge", "Ge", "Ge", "Ge", "Ge", "Ge", "Ge", "Ge", "Ge", "Ge", "Ge", "In", "P", "P", "In", "In", "In", "P", "P", "In", "P", "In", "P", "P", "P", "In", "In", "P", "P", "In", "In", "In", "P", "P", "In", "In", "In", "In", "In", "P", "P", "P", "P", "In", "In", "In", "In", "P", "P", "P", "P", "In", "In", "In", "In", "P", "P", "P", "P", "In", "In", "In", "In", "P", "P", "P", "P", "In", "In", "In", "In", "P", "P", "P", "P", "In", "In", "In", "In", "P", "P", "P", "P", "In", "P", "P", "In", "P", "In", "P", "In", "In", "In", "P", "P", "In", "In", "P", "P", "In", "P", "P", "P", "P", "In", "In", "In", "In", "In", "P", "In", "P", "In", "P", "Ge", "P", "Ge", "Ge", "Ge", "Ge", "Ge", "Ge", "Ge", "Ge", "W", "W", "W", "W", "W", "W", "W", "W", "W", "Ge", "Ge", "Ge", "Ge", "Ge", "Ge", "Ge", "Ge", "Ge", "Ge", "Ge", "Ge", "Ge", "Ge", "Ge", "Ge", "Ge", "Ge", "W", "W", "W", "W", "W", "W", "W", "W", "W", "Ge", "Ge", "Ge", "Ge", "Ge", "Ge", "Ge", "Ge", "Ge", "Ge", "Ge", "Ge", "Ge", "Ge", "Ge", "Ge", "Ge", "Ge"], "cartesian_positions_angstrom": [[-3.066, 4.886, -17.466], [-9.08, 9.41, -17.503], [0.179, 4.052, -17.52], [-5.856, 8.782, -17.538], [-2.617, 8.218, -17.491], [-0.233, 0.908, -17.473], [-9.563, 6.139, -17.484], [0.616, 7.523, -17.436], [-6.324, 5.521, -17.447], [-4.457, 6.905, -16.125], [-7.79, 7.494, -16.1], [-1.668, 2.786, -16.046], [-4.856, 3.636, -16.055], [-8.194, 4.201, -16.049], [-10.91, 8.123, -16.022], [-7.122, 10.656, -16.037], [2.852, 5.371, -15.648], [0.329, 5.588, -15.48], [-1.882, 6.788, -15.462], [-6.187, 6.133, -14.559], [-8.23, 10.097, -13.659], [-10.445, 8.786, -13.572], [-4.09, 9.822, -13.56], [-4.429, 3.995, -13.56], [-2.036, 3.086, -13.542], [-6.233, 8.481, -13.414], [0.092, 4.387, -13.338], [-2.132, 8.291, -13.344], [-8.299, 11.809, -11.626], [-10.388, 7.406, -11.631], [-1.984, 1.606, -11.634], [-8.358, 5.794, -11.613], [-4.278, 5.751, -11.468], [0.115, 6.004, -11.345], [-6.304, 7.336, -11.353], [-2.15, 7.199, -11.312], [-10.382, 8.859, -9.458], [-8.344, 10.408, -9.442], [-2.021, 2.994, -9.444], [-8.374, 4.452, -9.401], [-4.195, 4.344, -9.349], [0.076, 4.453, -9.327], [-6.289, 8.902, -9.336], [-2.151, 8.841, -9.34], [-10.425, 7.395, -7.345], [-2.064, 1.507, -7.344], [-8.344, 11.821, -7.304], [-8.357, 5.91, -7.298], [-4.184, 5.886, -7.301], [-6.264, 7.373, -7.297], [-2.095, 7.348, -7.282], [0.03, 5.931, -7.263], [-6.262, 8.855, -5.218], [-6.262, 2.952, -5.218], [-10.436, 8.855, -5.218], [-2.087, 2.952, -5.218], [-8.349, 4.428, -5.218], [-4.174, 4.428, -5.218], [-8.349, 10.331, -5.218], [0.0, 4.428, -5.218], [-8.349, 5.904, -3.131], [-4.174, 5.904, -3.131], [-12.524, 5.904, -3.131], [0.0, 5.904, -3.131], [-6.262, 7.38, -3.131], [-2.087, 7.38, -3.131], [-10.436, 7.38, -3.131], [-2.087, 1.476, -3.131], [-6.262, 8.855, -1.044], [-6.262, 2.952, -1.044], [-10.436, 8.855, -1.044], [-2.087, 2.952, -1.044], [-8.349, 4.428, -1.044], [-4.174, 4.428, -1.044], [-8.349, 10.331, -1.044], [0.0, 4.428, -1.044], [-8.349, 5.904, 1.044], [-4.174, 5.904, 1.044], [-12.524, 5.904, 1.044], [0.0, 5.904, 1.044], [-6.262, 7.38, 1.044], [-2.087, 7.38, 1.044], [-10.436, 7.38, 1.044], [-2.087, 1.476, 1.044], [-6.262, 8.855, 3.131], [-6.262, 2.952, 3.131], [-10.436, 8.855, 3.131], [-2.087, 2.952, 3.131], [-8.349, 4.428, 3.131], [-4.174, 4.428, 3.131], [-8.349, 10.331, 3.131], [0.0, 4.428, 3.131], [-8.349, 5.904, 5.218], [-4.174, 5.904, 5.218], [-12.524, 5.904, 5.218], [0.0, 5.904, 5.218], [-6.262, 7.38, 5.218], [-2.087, 7.38, 5.218], [-10.436, 7.38, 5.218], [-2.087, 1.476, 5.218], [-6.26, 8.881, 7.277], [-8.318, 4.404, 7.283], [-0.034, 4.4, 7.288], [2.076, 2.964, 7.295], [-8.362, 10.343, 7.305], [-2.132, 2.938, 7.318], [-4.187, 4.443, 7.326], [-2.069, 8.819, 7.342], [-8.324, 5.919, 9.329], [-0.047, 0.078, 9.35], [-10.428, 7.364, 9.342], [-6.249, 7.425, 9.362], [-4.172, 5.937, 9.41], [-0.026, 5.789, 9.426], [-2.187, 1.46, 9.421], [-2.061, 7.383, 9.493], [-6.248, 9.075, 11.32], [-8.431, 10.361, 11.39], [0.052, 4.1, 11.396], [-8.33, 4.576, 11.5], [-4.179, 4.511, 11.55], [-2.18, 2.895, 11.561], [-6.264, 3.046, 11.575], [-10.294, 8.537, 11.64], [-8.817, 6.512, 13.201], [-0.164, 5.608, 13.39], [-6.496, 7.693, 13.399], [-4.389, 6.138, 13.554], [-2.295, 1.249, 13.576], [3.979, 5.675, 13.6], [-2.06, 7.337, 13.596], [-7.036, 8.866, 15.422], [-9.473, 9.562, 15.528], [0.602, 4.066, 15.548], [-8.462, 5.954, 15.854], [-2.059, 4.604, 15.866], [-5.205, 5.216, 15.921], [-11.648, 6.499, 15.924], [-1.501, 7.838, 15.921], [-4.52, 8.474, 15.945], [-2.406, 1.358, 15.945], [-9.817, 7.824, 17.322], [-6.078, 10.481, 17.34], [-3.814, 3.256, 17.347], [-0.557, 2.601, 17.349], [-0.102, 5.928, 17.351], [-7.015, 3.934, 17.361], [3.157, 5.289, 17.364], [-6.555, 7.158, 17.376], [-3.322, 6.534, 17.406], [-7.955, 9.168, 18.49], [1.306, 3.928, 18.518], [-8.434, 5.884, 18.612], [-1.93, 4.566, 18.594], [-11.665, 6.549, 18.626], [-4.721, 8.514, 18.628], [-5.178, 5.226, 18.643], [-2.415, 1.305, 18.65], [-1.481, 7.874, 18.652], [-3.783, 3.269, 20.046], [-0.071, 5.871, 20.039], [-0.521, 2.62, 20.042], [-7.049, 3.928, 20.055], [-3.326, 6.54, 20.056], [-6.129, 10.474, 20.043], [-6.596, 7.218, 20.052], [3.175, 5.21, 20.046], [-9.808, 7.881, 20.038], [-5.189, 5.232, 21.4], [-1.472, 7.857, 21.393], [-1.932, 4.58, 21.392], [-8.443, 5.892, 21.409], [-4.724, 8.506, 21.389], [-11.675, 6.554, 21.411], [-7.972, 9.17, 21.39], [-2.396, 1.305, 21.394], [1.319, 3.93, 21.39], [-3.789, 3.267, 22.725], [-0.068, 5.889, 22.726], [-0.519, 2.603, 22.737], [-7.059, 3.943, 22.737], [-3.331, 6.543, 22.729], [-6.109, 10.497, 22.748], [-6.601, 7.189, 22.747], [3.196, 5.247, 22.751], [-9.831, 7.832, 22.762], [-5.191, 5.237, 24.153], [-1.471, 7.839, 24.146], [-1.938, 4.604, 24.142], [-8.445, 5.889, 24.319], [-4.7, 8.485, 24.142], [-11.663, 6.544, 24.31], [-7.996, 9.143, 24.166], [-2.384, 1.303, 24.154], [1.336, 3.947, 24.166]]}, "structure_relaxed_in_r2scan": {"lattice_angstrom": [[4.174, 5.904, 0.0], [-12.523, 5.904, 0.0], [6.126, 0.32, 42.869]], "species": ["W", "W", "W", "W", "W", "W", "W", "W", "W", "Ge", "Ge", "Ge", "Ge", "Ge", "Ge", "Ge", "Ge", "Ge", "Ge", "Ge", "Ge", "Ge", "Ge", "Ge", "Ge", "Ge", "Ge", "Ge", "In", "P", "P", "In", "In", "In", "P", "P", "In", "P", "In", "P", "P", "P", "In", "In", "P", "P", "In", "In", "In", "P", "P", "In", "In", "In", "In", "In", "P", "P", "P", "P", "In", "In", "In", "In", "P", "P", "P", "P", "In", "In", "In", "In", "P", "P", "P", "P", "In", "In", "In", "In", "P", "P", "P", "P", "In", "In", "In", "In", "P", "P", "P", "P", "In", "In", "In", "In", "P", "P", "P", "P", "In", "P", "P", "In", "P", "In", "P", "In", "In", "In", "P", "P", "In", "In", "P", "P", "In", "P", "P", "P", "P", "In", "In", "In", "In", "In", "P", "In", "P", "In", "P", "Ge", "P", "Ge", "Ge", "Ge", "Ge", "Ge", "Ge", "Ge", "Ge", "W", "W", "W", "W", "W", "W", "W", "W", "W", "Ge", "Ge", "Ge", "Ge", "Ge", "Ge", "Ge", "Ge", "Ge", "Ge", "Ge", "Ge", "Ge", "Ge", "Ge", "Ge", "Ge", "Ge", "W", "W", "W", "W", "W", "W", "W", "W", "W", "Ge", "Ge", "Ge", "Ge", "Ge", "Ge", "Ge", "Ge", "Ge", "Ge", "Ge", "Ge", "Ge", "Ge", "Ge", "Ge", "Ge", "Ge"], "cartesian_positions_angstrom": [[-2.964, 4.874, -17.37], [-8.962, 9.469, -17.417], [0.269, 4.11, -17.456], [-5.76, 8.836, -17.459], [-2.487, 8.259, -17.414], [-0.125, 1.014, -17.362], [-9.446, 6.228, -17.358], [0.725, 7.586, -17.423], [-6.243, 5.548, -17.295], [-4.488, 7.071, -15.95], [-7.614, 7.566, -15.986], [-1.598, 2.805, -15.994], [-4.808, 3.638, -16.014], [-8.15, 4.267, -16.006], [-10.764, 8.177, -15.95], [-7.042, 10.852, -15.931], [2.986, 5.473, -15.513], [0.393, 5.753, -15.46], [-2.05, 6.618, -15.396], [-6.182, 5.781, -14.562], [-8.353, 10.105, -13.574], [-10.486, 8.772, -13.522], [-4.094, 9.838, -13.558], [-4.411, 3.87, -13.527], [-1.996, 3.096, -13.557], [-6.336, 8.489, -13.664], [0.113, 4.431, -13.378], [-2.2, 8.222, -13.347], [-8.354, 11.802, -11.563], [-10.432, 7.377, -11.614], [-2.0, 1.639, -11.636], [-8.386, 5.786, -11.606], [-4.362, 5.695, -11.507], [0.097, 6.025, -11.365], [-6.344, 7.349, -11.538], [-2.222, 7.131, -11.308], [-10.414, 8.849, -9.453], [-8.363, 10.377, -9.422], [-2.047, 3.016, -9.448], [-8.401, 4.432, -9.418], [-4.25, 4.333, -9.362], [0.058, 4.468, -9.348], [-6.31, 8.854, -9.431], [-2.189, 8.801, -9.351], [-10.442, 7.39, -7.339], [-2.075, 1.515, -7.348], [-8.357, 11.811, -7.305], [-8.371, 5.896, -7.312], [-4.215, 5.876, -7.312], [-6.284, 7.382, -7.331], [-2.118, 7.336, -7.276], [0.022, 5.928, -7.27], [-6.262, 8.855, -5.218], [-6.262, 2.952, -5.218], [-10.436, 8.855, -5.218], [-2.087, 2.952, -5.218], [-8.349, 4.428, -5.218], [-4.174, 4.428, -5.218], [-8.349, 10.331, -5.218], [0.0, 4.428, -5.218], [-8.349, 5.904, -3.131], [-4.174, 5.904, -3.131], [-12.524, 5.904, -3.131], [0.0, 5.904, -3.131], [-6.262, 7.38, -3.131], [-2.087, 7.38, -3.131], [-10.436, 7.38, -3.131], [-2.087, 1.476, -3.131], [-6.262, 8.855, -1.044], [-6.262, 2.952, -1.044], [-10.436, 8.855, -1.044], [-2.087, 2.952, -1.044], [-8.349, 4.428, -1.044], [-4.174, 4.428, -1.044], [-8.349, 10.331, -1.044], [0.0, 4.428, -1.044], [-8.349, 5.904, 1.044], [-4.174, 5.904, 1.044], [-12.524, 5.904, 1.044], [0.0, 5.904, 1.044], [-6.262, 7.38, 1.044], [-2.087, 7.38, 1.044], [-10.436, 7.38, 1.044], [-2.087, 1.476, 1.044], [-6.262, 8.855, 3.131], [-6.262, 2.952, 3.131], [-10.436, 8.855, 3.131], [-2.087, 2.952, 3.131], [-8.349, 4.428, 3.131], [-4.174, 4.428, 3.131], [-8.349, 10.331, 3.131], [0.0, 4.428, 3.131], [-8.349, 5.904, 5.218], [-4.174, 5.904, 5.218], [-12.524, 5.904, 5.218], [0.0, 5.904, 5.218], [-6.262, 7.38, 5.218], [-2.087, 7.38, 5.218], [-10.436, 7.38, 5.218], [-2.087, 1.476, 5.218], [-6.254, 8.881, 7.29], [-8.315, 4.414, 7.286], [-0.028, 4.411, 7.291], [2.082, 2.965, 7.304], [-8.357, 10.349, 7.307], [-2.122, 2.936, 7.332], [-4.18, 4.446, 7.32], [-2.064, 8.823, 7.347], [-8.326, 5.928, 9.337], [-0.032, 0.075, 9.363], [-10.425, 7.378, 9.35], [-6.247, 7.44, 9.384], [-4.17, 5.953, 9.394], [-0.014, 5.8, 9.432], [-2.17, 1.469, 9.442], [-2.056, 7.391, 9.494], [-6.224, 9.088, 11.355], [-8.416, 10.368, 11.414], [0.082, 4.124, 11.405], [-8.314, 4.606, 11.512], [-4.174, 4.506, 11.512], [-2.152, 2.922, 11.574], [-6.271, 3.058, 11.57], [-10.266, 8.519, 11.68], [-8.771, 6.517, 13.238], [-0.15, 5.653, 13.381], [-6.434, 7.704, 13.45], [-4.374, 6.076, 13.519], [-2.259, 1.254, 13.578], [4.049, 5.718, 13.605], [-2.077, 7.35, 13.591], [-7.045, 8.909, 15.446], [-9.491, 9.536, 15.535], [0.446, 4.057, 15.488], [-8.48, 5.893, 15.837], [-2.148, 4.407, 15.75], [-5.09, 5.227, 15.91], [-11.62, 6.479, 15.922], [-1.591, 7.851, 15.899], [-4.459, 8.555, 15.817], [-2.425, 1.366, 15.927], [-9.823, 7.811, 17.333], [-6.076, 10.511, 17.347], [-3.844, 3.217, 17.346], [-0.548, 2.547, 17.34], [-0.125, 5.926, 17.326], [-6.964, 3.965, 17.293], [3.171, 5.283, 17.364], [-6.564, 7.128, 17.372], [-3.331, 6.535, 17.425], [-7.952, 9.163, 18.488], [1.301, 3.919, 18.489], [-8.431, 5.89, 18.628], [-1.944, 4.546, 18.55], [-11.663, 6.53, 18.641], [-4.707, 8.514, 18.553], [-5.178, 5.212, 18.661], [-2.423, 1.288, 18.649], [-1.484, 7.868, 18.661], [-3.783, 3.254, 20.063], [-0.079, 5.845, 20.041], [-0.53, 2.614, 20.052], [-7.048, 3.921, 20.068], [-3.327, 6.534, 20.07], [-6.12, 10.458, 20.058], [-6.585, 7.229, 20.06], [3.172, 5.188, 20.052], [-9.817, 7.882, 20.049], [-5.17, 5.212, 21.414], [-1.477, 7.855, 21.407], [-1.931, 4.569, 21.412], [-8.409, 5.875, 21.417], [-4.712, 8.489, 21.413], [-11.679, 6.543, 21.418], [-7.965, 9.16, 21.394], [-2.407, 1.292, 21.394], [1.304, 3.931, 21.383], [-3.787, 3.251, 22.742], [-0.074, 5.891, 22.723], [-0.53, 2.569, 22.746], [-7.05, 3.945, 22.758], [-3.333, 6.535, 22.745], [-6.105, 10.504, 22.753], [-6.591, 7.181, 22.759], [3.194, 5.24, 22.749], [-9.826, 7.801, 22.752], [-5.182, 5.254, 24.204], [-1.486, 7.832, 24.177], [-1.922, 4.582, 24.153], [-8.441, 5.884, 24.356], [-4.702, 8.494, 24.158], [-11.676, 6.512, 24.332], [-7.999, 9.144, 24.148], [-2.388, 1.267, 24.228], [1.332, 3.926, 24.15]]}}, {"contact_face": "(110)", "contact_strains_percent": [2.5, 0.1], "area_angstrom2": 98.6, "formula": "Ge62In52P50W30", "electron_barrier_eV": 0.25, "hole_barrier_eV": 1.09, "interface_energy_J_per_m2": 1.37, "k_mesh": [4, 2, 1], "largest_force_eV_per_angstrom": 0.085, "relaxation_settled": true, "thickest_mixed_layer_angstrom": 0.0, "contact_atoms": 92, "contact_atoms_over_3.6_angstrom_from_the_semiconductors": 60, "structure_from_the_learned_potential": {"lattice_angstrom": [[-8.349, 0.0, 0.0], [-4.174, -11.807, 0.0], [1.951, 1.223, 41.524]], "species": ["Ge", "Ge", "Ge", "Ge", "Ge", "Ge", "Ge", "Ge", "Ge", "Ge", "W", "W", "W", "W", "W", "Ge", "Ge", "Ge", "W", "W", "W", "W", "Ge", "Ge", "Ge", "W", "Ge", "Ge", "Ge", "Ge", "Ge", "P", "P", "P", "In", "In", "In", "In", "P", "In", "In", "P", "In", "In", "P", "P", "P", "P", "In", "P", "In", "P", "In", "In", "P", "In", "P", "In", "In", "P", "In", "P", "In", "In", "In", "In", "P", "P", "P", "P", "In", "In", "In", "In", "P", "P", "P", "P", "In", "In", "In", "In", "P", "P", "P", "P", "In", "In", "In", "In", "P", "P", "P", "P", "In", "In", "In", "In", "P", "P", "P", "P", "In", "In", "In", "In", "P", "P", "P", "P", "In", "In", "P", "In", "In", "P", "P", "P", "In", "P", "P", "In", "P", "P", "In", "In", "In", "In", "In", "In", "P", "P", "P", "Ge", "Ge", "Ge", "Ge", "Ge", "Ge", "Ge", "Ge", "W", "W", "W", "W", "W", "Ge", "Ge", "Ge", "W", "W", "W", "W", "W", "Ge", "Ge", "Ge", "Ge", "Ge", "Ge", "Ge", "Ge", "Ge", "Ge", "Ge", "Ge", "Ge", "Ge", "Ge", "Ge", "Ge", "Ge", "Ge", "Ge", "W", "W", "W", "W", "W", "Ge", "Ge", "Ge", "Ge", "Ge", "Ge", "Ge", "Ge", "Ge", "Ge", "W", "W", "W", "W", "W"], "cartesian_positions_angstrom": [[-11.261, -8.562, -18.319], [-2.864, -3.799, -18.326], [-4.267, -1.371, -18.316], [-4.257, -6.097, -18.306], [-8.388, -3.754, -18.286], [-7.049, -10.879, -18.264], [-7.088, -1.427, -18.261], [-4.289, -10.862, -18.216], [-8.417, -8.467, -18.259], [-7.056, -6.141, -18.233], [-5.651, -3.787, -18.349], [-9.825, -6.121, -18.336], [-9.832, -10.853, -18.309], [-1.487, -1.394, -18.337], [-5.682, -8.493, -18.282], [-10.514, -7.338, -16.13], [-2.111, -2.539, -16.107], [-4.926, -2.661, -16.08], [-3.584, -9.657, -16.016], [-3.508, -4.944, -16.05], [-7.693, -2.609, -16.019], [-3.635, -0.29, -16.011], [-4.965, -7.304, -16.013], [-6.419, -0.207, -15.954], [-9.081, -4.922, -15.927], [-7.794, -7.294, -15.964], [-9.141, -9.798, -15.928], [-6.43, -9.622, -15.866], [-6.282, -4.927, -15.769], [-0.935, -0.071, -15.499], [-2.692, -5.941, -13.874], [-8.638, -1.644, -13.738], [-8.934, -7.189, -13.686], [-4.144, -1.093, -13.652], [-10.716, -9.192, -13.508], [-6.198, -2.721, -13.486], [-5.489, -8.298, -13.413], [-2.48, -2.97, -13.246], [-6.154, -10.204, -11.641], [-4.313, -6.112, -11.552], [-0.015, -0.057, -11.536], [-6.26, -4.412, -11.568], [-8.368, -5.885, -11.506], [-8.247, -11.645, -11.468], [-10.456, -10.397, -11.328], [-2.202, -4.519, -11.259], [-8.346, -1.503, -9.425], [-4.162, -1.423, -9.432], [-6.23, -2.951, -9.439], [-8.305, -7.396, -9.426], [-6.233, -8.917, -9.414], [-4.196, -7.394, -9.357], [-10.435, -8.811, -9.333], [-2.105, -2.922, -9.283], [-6.256, -4.406, -7.336], [-8.343, -0.009, -7.314], [-6.26, -10.35, -7.313], [-8.321, -5.921, -7.317], [-4.18, -0.001, -7.297], [-10.435, -10.335, -7.295], [-4.185, -5.888, -7.287], [-2.073, -4.457, -7.27], [-6.262, -2.952, -5.218], [-2.087, -2.952, -5.218], [-6.262, -8.855, -5.218], [-10.436, -8.855, -5.218], [-8.349, -7.38, -5.218], [-4.174, -7.38, -5.218], [-4.174, -1.476, -5.218], [-8.349, -1.476, -5.218], [-4.174, 0.0, -3.131], [0.0, 0.0, -3.131], [-4.174, -5.904, -3.131], [-8.349, -5.904, -3.131], [-6.262, -4.428, -3.131], [-2.087, -4.428, -3.131], [-6.262, -10.331, -3.131], [-10.436, -10.331, -3.131], [-6.262, -8.855, -1.044], [-10.436, -8.855, -1.044], [-2.087, -2.952, -1.044], [-6.262, -2.952, -1.044], [-4.174, -1.476, -1.044], [-8.349, -1.476, -1.044], [-4.174, -7.38, -1.044], [-8.349, -7.38, -1.044], [-4.174, -5.904, 1.044], [-8.349, -5.904, 1.044], [0.0, 0.0, 1.044], [-4.174, 0.0, 1.044], [-6.262, -10.331, 1.044], [-10.436, -10.331, 1.044], [-2.087, -4.428, 1.044], [-6.262, -4.428, 1.044], [-2.087, -2.952, 3.131], [-6.262, -2.952, 3.131], [-10.436, -8.855, 3.131], [-6.262, -8.855, 3.131], [-4.174, -7.38, 3.131], [-8.349, -7.38, 3.131], [-8.349, -1.476, 3.131], [-4.174, -1.476, 3.131], [0.0, 0.0, 5.218], [-4.174, 0.0, 5.218], [-8.349, -5.904, 5.218], [-4.174, -5.904, 5.218], [-2.087, -4.428, 5.218], [-6.262, -4.428, 5.218], [-10.436, -10.331, 5.218], [-6.262, -10.331, 5.218], [-6.264, -8.826, 7.274], [-6.276, -2.936, 7.28], [-8.389, -7.404, 7.273], [-10.457, -8.876, 7.287], [-2.082, -2.938, 7.293], [-4.176, -1.497, 7.318], [-8.343, -1.44, 7.348], [-4.169, -7.352, 7.368], [-8.485, -5.872, 9.275], [-6.328, -4.497, 9.297], [-6.298, -10.362, 9.306], [-12.454, -11.657, 9.384], [-10.276, -10.341, 9.38], [-2.165, -4.324, 9.456], [-4.127, -0.147, 9.491], [-4.199, -5.907, 9.536], [-9.989, -8.61, 11.264], [-6.988, -3.243, 11.4], [-2.175, -2.595, 11.375], [-6.252, -8.912, 11.388], [-3.983, -7.524, 11.519], [-8.401, -1.081, 11.57], [-4.696, -1.711, 11.675], [-7.857, -6.615, 11.832], [-5.229, -0.056, 13.381], [-2.295, -4.861, 13.7], [-5.085, -4.922, 13.748], [-10.729, -9.597, 13.854], [-2.388, -0.156, 13.848], [-5.095, -9.749, 13.864], [-9.373, -7.246, 13.915], [-7.839, -4.898, 13.9], [-7.939, -0.253, 13.925], [-7.896, -9.603, 13.912], [-3.668, -2.569, 13.93], [-3.749, -7.228, 13.974], [-9.251, -2.619, 13.991], [-6.403, -7.267, 14.009], [-6.414, -2.504, 14.052], [-9.988, -8.448, 16.211], [-5.796, -1.345, 16.263], [-5.794, -10.807, 16.226], [-5.803, -6.07, 16.268], [-1.598, -3.742, 16.271], [-8.587, -10.814, 16.117], [-3.054, -1.389, 16.173], [-8.559, -6.05, 16.194], [-4.364, -3.726, 16.177], [-11.361, -10.845, 16.192], [-3.016, -6.075, 16.195], [-4.39, -8.428, 16.214], [-7.228, -8.504, 16.211], [-8.585, -1.326, 16.226], [-7.183, -3.763, 16.24], [-2.302, -0.153, 18.543], [-10.645, -9.601, 18.536], [-6.472, -7.236, 18.557], [-2.295, -4.884, 18.563], [-6.46, -2.501, 18.543], [-5.118, -9.659, 18.545], [-9.294, -7.3, 18.554], [-5.11, -4.933, 18.564], [-9.289, -2.572, 18.558], [-5.106, -0.2, 18.557], [-3.707, -7.268, 18.556], [-7.882, -4.907, 18.569], [-3.703, -2.544, 18.549], [-7.891, -0.174, 18.559], [-7.892, -9.631, 18.541], [-8.55, -1.321, 20.894], [-8.564, -10.78, 20.897], [-4.387, -8.424, 20.896], [-8.555, -6.058, 20.895], [-4.385, -3.705, 20.882], [-11.372, -10.827, 20.885], [-7.202, -8.484, 20.892], [-3.038, -6.125, 20.902], [-7.195, -3.75, 20.881], [-3.029, -1.396, 20.882], [-9.982, -8.456, 20.902], [-5.794, -6.091, 20.904], [-1.619, -3.729, 20.887], [-5.792, -1.36, 20.89], [-5.805, -10.802, 20.886]]}, "structure_relaxed_in_r2scan": {"lattice_angstrom": [[-8.349, 0.0, 0.0], [-4.174, -11.807, 0.0], [1.946, 1.232, 41.501]], "species": ["Ge", "Ge", "Ge", "Ge", "Ge", "Ge", "Ge", "Ge", "Ge", "Ge", "W", "W", "W", "W", "W", "Ge", "Ge", "Ge", "W", "W", "W", "W", "Ge", "Ge", "Ge", "W", "Ge", "Ge", "Ge", "Ge", "Ge", "P", "P", "P", "In", "In", "In", "In", "P", "In", "In", "P", "In", "In", "P", "P", "P", "P", "In", "P", "In", "P", "In", "In", "P", "In", "P", "In", "In", "P", "In", "P", "In", "In", "In", "In", "P", "P", "P", "P", "In", "In", "In", "In", "P", "P", "P", "P", "In", "In", "In", "In", "P", "P", "P", "P", "In", "In", "In", "In", "P", "P", "P", "P", "In", "In", "In", "In", "P", "P", "P", "P", "In", "In", "In", "In", "P", "P", "P", "P", "In", "In", "P", "In", "In", "P", "P", "P", "In", "P", "P", "In", "P", "P", "In", "In", "In", "In", "In", "In", "P", "P", "P", "Ge", "Ge", "Ge", "Ge", "Ge", "Ge", "Ge", "Ge", "W", "W", "W", "W", "W", "Ge", "Ge", "Ge", "W", "W", "W", "W", "W", "Ge", "Ge", "Ge", "Ge", "Ge", "Ge", "Ge", "Ge", "Ge", "Ge", "Ge", "Ge", "Ge", "Ge", "Ge", "Ge", "Ge", "Ge", "Ge", "Ge", "W", "W", "W", "W", "W", "Ge", "Ge", "Ge", "Ge", "Ge", "Ge", "Ge", "Ge", "Ge", "Ge", "W", "W", "W", "W", "W"], "cartesian_positions_angstrom": [[-11.261, -8.529, -18.29], [-2.862, -3.764, -18.281], [-4.264, -1.344, -18.276], [-4.25, -6.079, -18.269], [-8.399, -3.717, -18.269], [-7.029, -10.856, -18.238], [-7.063, -1.392, -18.229], [-4.269, -10.851, -18.213], [-8.414, -8.458, -18.216], [-7.044, -6.111, -18.215], [-5.647, -3.772, -18.316], [-9.832, -6.096, -18.278], [-9.823, -10.821, -18.279], [-1.475, -1.376, -18.347], [-5.67, -8.468, -18.244], [-10.496, -7.366, -16.09], [-2.087, -2.468, -16.061], [-4.913, -2.616, -16.021], [-3.601, -9.627, -16.0], [-3.498, -4.896, -15.983], [-7.674, -2.579, -16.012], [-3.626, -0.262, -16.002], [-4.96, -7.238, -15.967], [-6.391, -0.182, -15.902], [-9.064, -4.894, -15.924], [-7.761, -7.285, -15.946], [-9.101, -9.773, -15.858], [-6.405, -9.632, -15.868], [-6.306, -4.887, -15.758], [-0.904, -0.062, -15.433], [-2.512, -5.878, -13.924], [-8.707, -1.718, -13.74], [-8.881, -7.233, -13.681], [-4.217, -1.079, -13.677], [-10.684, -9.253, -13.527], [-6.243, -2.742, -13.486], [-5.439, -8.402, -13.502], [-2.61, -3.001, -13.267], [-6.129, -10.197, -11.647], [-4.364, -6.189, -11.667], [-0.016, -0.1, -11.582], [-6.276, -4.421, -11.56], [-8.39, -5.883, -11.505], [-8.235, -11.643, -11.493], [-10.466, -10.422, -11.331], [-2.262, -4.584, -11.288], [-8.379, -1.522, -9.44], [-4.167, -1.43, -9.445], [-6.244, -2.951, -9.443], [-8.314, -7.411, -9.43], [-6.222, -8.917, -9.417], [-4.206, -7.375, -9.378], [-10.46, -8.812, -9.347], [-2.134, -2.963, -9.31], [-6.262, -4.407, -7.328], [-8.356, -0.021, -7.337], [-6.27, -10.355, -7.308], [-8.325, -5.928, -7.334], [-4.191, -0.007, -7.316], [-10.45, -10.336, -7.296], [-4.188, -5.894, -7.305], [-2.078, -4.461, -7.263], [-6.262, -2.952, -5.218], [-2.087, -2.952, -5.218], [-6.262, -8.855, -5.218], [-10.436, -8.855, -5.218], [-8.349, -7.38, -5.218], [-4.174, -7.38, -5.218], [-4.174, -1.476, -5.218], [-8.349, -1.476, -5.218], [-4.174, 0.0, -3.131], [0.0, 0.0, -3.131], [-4.174, -5.904, -3.131], [-8.349, -5.904, -3.131], [-6.262, -4.428, -3.131], [-2.087, -4.428, -3.131], [-6.262, -10.331, -3.131], [-10.436, -10.331, -3.131], [-6.262, -8.855, -1.044], [-10.436, -8.855, -1.044], [-2.087, -2.952, -1.044], [-6.262, -2.952, -1.044], [-4.174, -1.476, -1.044], [-8.349, -1.476, -1.044], [-4.174, -7.38, -1.044], [-8.349, -7.38, -1.044], [-4.174, -5.904, 1.044], [-8.349, -5.904, 1.044], [0.0, 0.0, 1.044], [-4.174, 0.0, 1.044], [-6.262, -10.331, 1.044], [-10.436, -10.331, 1.044], [-2.087, -4.428, 1.044], [-6.262, -4.428, 1.044], [-2.087, -2.952, 3.131], [-6.262, -2.952, 3.131], [-10.436, -8.855, 3.131], [-6.262, -8.855, 3.131], [-4.174, -7.38, 3.131], [-8.349, -7.38, 3.131], [-8.349, -1.476, 3.131], [-4.174, -1.476, 3.131], [0.0, 0.0, 5.218], [-4.174, 0.0, 5.218], [-8.349, -5.904, 5.218], [-4.174, -5.904, 5.218], [-2.087, -4.428, 5.218], [-6.262, -4.428, 5.218], [-10.436, -10.331, 5.218], [-6.262, -10.331, 5.218], [-6.246, -8.842, 7.293], [-6.263, -2.929, 7.277], [-8.377, -7.422, 7.271], [-10.457, -8.892, 7.31], [-2.073, -2.962, 7.311], [-4.158, -1.508, 7.306], [-8.342, -1.45, 7.34], [-4.158, -7.355, 7.375], [-8.401, -5.846, 9.227], [-6.269, -4.478, 9.3], [-6.299, -10.402, 9.305], [-12.444, -11.69, 9.402], [-10.241, -10.404, 9.362], [-2.132, -4.358, 9.481], [-4.1, -0.24, 9.536], [-4.17, -5.957, 9.584], [-10.015, -8.828, 11.373], [-7.043, -3.3, 11.424], [-2.204, -2.588, 11.379], [-6.305, -9.015, 11.411], [-3.992, -7.597, 11.553], [-8.423, -1.101, 11.598], [-4.74, -1.783, 11.738], [-7.894, -6.473, 11.879], [-5.244, 0.039, 13.266], [-2.308, -4.806, 13.767], [-5.088, -4.885, 13.783], [-10.783, -9.58, 13.918], [-2.366, -0.133, 13.812], [-5.093, -9.731, 13.839], [-9.429, -7.201, 13.862], [-7.841, -4.831, 13.87], [-7.928, -0.21, 13.93], [-7.928, -9.584, 13.857], [-3.635, -2.525, 13.936], [-3.754, -7.214, 14.02], [-9.229, -2.56, 13.943], [-6.386, -7.244, 13.924], [-6.378, -2.408, 14.032], [-9.98, -8.418, 16.205], [-5.801, -1.319, 16.305], [-5.793, -10.777, 16.22], [-5.827, -6.031, 16.241], [-1.605, -3.72, 16.26], [-8.584, -10.789, 16.116], [-3.043, -1.339, 16.168], [-8.562, -6.025, 16.165], [-4.374, -3.68, 16.184], [-11.358, -10.821, 16.211], [-3.022, -6.037, 16.209], [-4.418, -8.397, 16.214], [-7.242, -8.468, 16.171], [-8.587, -1.298, 16.211], [-7.18, -3.718, 16.226], [-2.307, -0.12, 18.548], [-10.647, -9.557, 18.537], [-6.472, -7.206, 18.543], [-2.297, -4.842, 18.565], [-6.466, -2.474, 18.546], [-5.127, -9.629, 18.548], [-9.288, -7.26, 18.549], [-5.111, -4.907, 18.562], [-9.286, -2.541, 18.553], [-5.102, -0.171, 18.574], [-3.698, -7.238, 18.555], [-7.882, -4.864, 18.57], [-3.699, -2.513, 18.559], [-7.9, -0.145, 18.565], [-7.883, -9.593, 18.549], [-8.557, -1.293, 20.898], [-8.563, -10.74, 20.898], [-4.388, -8.387, 20.902], [-8.548, -6.025, 20.895], [-4.385, -3.666, 20.887], [-11.371, -10.8, 20.87], [-7.204, -8.448, 20.896], [-3.033, -6.092, 20.903], [-7.192, -3.725, 20.879], [-3.024, -1.366, 20.892], [-9.977, -8.413, 20.893], [-5.79, -6.06, 20.889], [-1.606, -3.692, 20.89], [-5.782, -1.326, 20.885], [-5.801, -10.774, 20.887]]}}, {"contact_face": "(110)", "contact_strains_percent": [2.1, 0.5], "area_angstrom2": 98.6, "formula": "Ge60In56P56W28", "electron_barrier_eV": 0.13, "hole_barrier_eV": 1.2, "interface_energy_J_per_m2": 1.36, "k_mesh": [4, 2, 1], "largest_force_eV_per_angstrom": 0.107, "relaxation_settled": true, "thickest_mixed_layer_angstrom": 0.1, "contact_atoms": 88, "contact_atoms_over_3.6_angstrom_from_the_semiconductors": 60, "structure_from_the_learned_potential": {"lattice_angstrom": [[-8.349, 0.0, 0.0], [-4.174, -11.807, 0.0], [2.808, 2.901, 43.632]], "species": ["Ge", "Ge", "Ge", "Ge", "Ge", "Ge", "W", "Ge", "Ge", "Ge", "W", "W", "W", "W", "Ge", "Ge", "Ge", "Ge", "W", "W", "W", "Ge", "Ge", "Ge", "Ge", "Ge", "Ge", "P", "P", "P", "In", "P", "In", "In", "In", "In", "P", "In", "In", "P", "In", "P", "P", "P", "P", "P", "P", "In", "In", "In", "In", "P", "P", "In", "In", "In", "P", "In", "P", "In", "In", "In", "In", "P", "P", "P", "P", "In", "In", "In", "In", "P", "P", "P", "P", "In", "In", "In", "In", "P", "P", "P", "P", "In", "In", "In", "In", "P", "P", "P", "P", "In", "In", "In", "In", "P", "P", "P", "P", "In", "In", "In", "In", "P", "P", "P", "P", "P", "P", "In", "In", "P", "In", "P", "In", "In", "In", "In", "P", "In", "P", "P", "P", "P", "P", "In", "P", "In", "P", "In", "In", "In", "In", "In", "In", "P", "P", "P", "Ge", "P", "Ge", "Ge", "Ge", "Ge", "Ge", "Ge", "W", "W", "W", "Ge", "W", "Ge", "Ge", "Ge", "W", "W", "W", "W", "W", "W", "Ge", "Ge", "Ge", "Ge", "Ge", "Ge", "Ge", "Ge", "Ge", "Ge", "Ge", "Ge", "Ge", "Ge", "Ge", "Ge", "Ge", "Ge", "Ge", "Ge", "W", "W", "W", "W", "W", "Ge", "Ge", "Ge", "Ge", "Ge", "Ge", "Ge", "Ge", "Ge", "Ge", "W", "W", "W", "W", "W"], "cartesian_positions_angstrom": [[-3.144, -0.1, -18.275], [-9.999, -7.226, -18.248], [-5.854, -0.179, -18.24], [-7.293, -7.326, -18.224], [-7.288, -2.534, -18.202], [-1.696, -2.634, -18.176], [-4.498, -2.539, -18.298], [-5.87, -4.872, -18.168], [-11.445, -9.629, -18.094], [-3.209, -4.86, -18.061], [-8.638, -4.892, -18.218], [-4.455, -7.245, -18.135], [-8.68, -9.613, -18.183], [-0.261, -0.173, -18.146], [-5.713, -9.645, -17.921], [-2.108, -0.99, -16.164], [-5.931, -6.842, -16.02], [-5.694, -2.596, -16.01], [-4.484, -0.191, -16.012], [-8.656, -7.231, -15.999], [-8.564, -2.602, -15.937], [-2.982, -7.244, -15.927], [-1.798, -4.856, -15.869], [-7.158, -0.304, -15.808], [-7.299, -9.724, -15.804], [-9.87, -9.676, -15.738], [-7.591, -4.918, -15.684], [-7.999, -1.266, -13.751], [-4.028, -1.158, -13.704], [-4.231, -7.374, -13.738], [-2.021, -2.83, -13.683], [-8.512, -7.407, -13.506], [-6.377, -8.815, -13.41], [-5.962, -2.78, -13.327], [-10.545, -8.906, -13.183], [-4.117, -5.883, -11.589], [-2.088, -4.318, -11.574], [-8.385, -5.822, -11.539], [-4.115, 0.014, -11.455], [-6.228, -4.449, -11.475], [-0.063, -0.074, -11.456], [-6.222, -10.324, -11.388], [-10.467, -10.49, -11.276], [-4.134, -7.333, -9.454], [-8.343, -7.337, -9.441], [-4.167, -1.488, -9.391], [-8.36, -1.547, -9.388], [-2.112, -2.982, -9.381], [-6.242, -2.974, -9.366], [-6.235, -8.787, -9.347], [-10.422, -8.833, -9.319], [-6.252, -10.322, -7.314], [-2.084, -4.444, -7.306], [-8.351, -0.009, -7.308], [-8.348, -5.913, -7.303], [-4.167, -5.909, -7.303], [-6.257, -4.448, -7.298], [-4.164, 0.001, -7.296], [-10.433, -10.344, -7.284], [-6.262, -2.952, -5.218], [-2.087, -2.952, -5.218], [-6.262, -8.855, -5.218], [-10.436, -8.855, -5.218], [-8.349, -7.38, -5.218], [-4.174, -7.38, -5.218], [-4.174, -1.476, -5.218], [-8.349, -1.476, -5.218], [-4.174, 0.0, -3.131], [0.0, 0.0, -3.131], [-4.174, -5.904, -3.131], [-8.349, -5.904, -3.131], [-6.262, -4.428, -3.131], [-2.087, -4.428, -3.131], [-6.262, -10.331, -3.131], [-10.436, -10.331, -3.131], [-6.262, -8.855, -1.044], [-10.436, -8.855, -1.044], [-2.087, -2.952, -1.044], [-6.262, -2.952, -1.044], [-4.174, -1.476, -1.044], [-8.349, -1.476, -1.044], [-4.174, -7.38, -1.044], [-8.349, -7.38, -1.044], [-4.174, -5.904, 1.044], [-8.349, -5.904, 1.044], [0.0, 0.0, 1.044], [-4.174, 0.0, 1.044], [-6.262, -10.331, 1.044], [-10.436, -10.331, 1.044], [-2.087, -4.428, 1.044], [-6.262, -4.428, 1.044], [-2.087, -2.952, 3.131], [-6.262, -2.952, 3.131], [-10.436, -8.855, 3.131], [-6.262, -8.855, 3.131], [-4.174, -7.38, 3.131], [-8.349, -7.38, 3.131], [-8.349, -1.476, 3.131], [-4.174, -1.476, 3.131], [0.0, 0.0, 5.218], [-4.174, 0.0, 5.218], [-8.349, -5.904, 5.218], [-4.174, -5.904, 5.218], [-2.087, -4.428, 5.218], [-6.262, -4.428, 5.218], [-10.436, -10.331, 5.218], [-6.262, -10.331, 5.218], [-8.363, -7.386, 7.284], [-4.162, -1.517, 7.287], [-10.454, -8.855, 7.296], [-6.269, -2.959, 7.304], [-8.362, -1.507, 7.304], [-6.265, -8.846, 7.305], [-4.181, -7.362, 7.307], [-2.088, -2.994, 7.327], [-4.138, -0.007, 9.321], [-8.373, -5.908, 9.341], [-0.035, -0.001, 9.345], [-10.429, -10.419, 9.33], [-4.194, -5.868, 9.372], [-6.258, -10.325, 9.409], [-6.306, -4.414, 9.444], [-2.093, -4.397, 9.509], [-8.294, -7.588, 11.282], [-4.137, -7.559, 11.289], [-10.395, -8.979, 11.407], [-4.21, -1.434, 11.422], [-6.355, -2.816, 11.428], [-8.42, -1.296, 11.544], [-2.094, -2.855, 11.614], [-6.209, -9.025, 11.635], [-8.397, -6.068, 13.244], [-3.645, -6.168, 13.317], [-4.805, -0.12, 13.538], [-4.343, -11.507, 13.588], [-1.863, -4.376, 13.686], [-10.597, -9.947, 13.761], [-6.778, -10.439, 13.872], [-6.038, -3.255, 14.025], [-6.034, -5.64, 14.093], [-7.337, -8.891, 15.68], [-8.798, -6.703, 16.017], [-3.104, -6.837, 15.991], [-3.0, -1.961, 15.992], [-8.716, -1.976, 16.061], [-4.588, -9.078, 16.13], [-5.805, -11.466, 16.141], [-10.051, -9.164, 16.16], [-5.77, -1.972, 16.172], [-11.346, -11.499, 16.184], [-1.69, -4.263, 16.198], [-7.307, -4.347, 16.196], [-4.406, -4.356, 16.218], [-8.582, -11.406, 16.261], [-5.863, -6.705, 16.271], [-10.03, -6.715, 18.416], [-5.839, -9.1, 18.497], [-5.852, -4.342, 18.463], [-1.659, -1.974, 18.508], [-10.006, -11.44, 18.505], [-8.636, -9.075, 18.396], [-7.188, -1.993, 18.424], [-11.371, -9.083, 18.417], [-4.451, -1.989, 18.434], [-7.228, -6.745, 18.436], [-4.472, -11.441, 18.444], [-7.154, -11.428, 18.444], [-4.474, -6.726, 18.453], [-3.014, -4.349, 18.461], [-8.675, -4.349, 18.477], [-3.024, -6.723, 20.794], [-7.206, -9.077, 20.773], [-11.364, -11.437, 20.789], [-3.014, -1.994, 20.792], [-7.191, -4.36, 20.782], [-8.683, -6.72, 20.784], [-4.496, -9.078, 20.768], [-8.665, -11.439, 20.785], [-8.661, -1.994, 20.789], [-4.496, -4.357, 20.781], [-5.848, -6.708, 20.79], [-10.017, -9.066, 20.776], [-5.841, -11.444, 20.802], [-5.84, -1.995, 20.792], [-1.673, -4.368, 20.782], [-11.349, -9.069, 23.131], [-7.194, -11.45, 23.108], [-7.214, -2.0, 23.144], [-3.02, -4.367, 23.122], [-7.204, -6.718, 23.129], [-8.68, -9.073, 23.12], [-4.48, -11.444, 23.091], [-4.492, -1.998, 23.114], [-8.67, -4.358, 23.114], [-4.466, -6.717, 23.165], [-5.842, -9.073, 23.094], [-10.026, -11.423, 23.124], [-1.666, -2.029, 23.108], [-5.838, -4.357, 23.109], [-10.018, -6.703, 23.134]]}, "structure_relaxed_in_r2scan": {"lattice_angstrom": [[-8.349, 0.0, 0.0], [-4.174, -11.807, 0.0], [2.984, 2.92, 43.61]], "species": ["Ge", "Ge", "Ge", "Ge", "Ge", "Ge", "W", "Ge", "Ge", "Ge", "W", "W", "W", "W", "Ge", "Ge", "Ge", "Ge", "W", "W", "W", "Ge", "Ge", "Ge", "Ge", "Ge", "Ge", "P", "P", "P", "In", "P", "In", "In", "In", "In", "P", "In", "In", "P", "In", "P", "P", "P", "P", "P", "P", "In", "In", "In", "In", "P", "P", "In", "In", "In", "P", "In", "P", "In", "In", "In", "In", "P", "P", "P", "P", "In", "In", "In", "In", "P", "P", "P", "P", "In", "In", "In", "In", "P", "P", "P", "P", "In", "In", "In", "In", "P", "P", "P", "P", "In", "In", "In", "In", "P", "P", "P", "P", "In", "In", "In", "In", "P", "P", "P", "P", "P", "P", "In", "In", "P", "In", "P", "In", "In", "In", "In", "P", "In", "P", "P", "P", "P", "P", "In", "P", "In", "P", "In", "In", "In", "In", "In", "In", "P", "P", "P", "Ge", "P", "Ge", "Ge", "Ge", "Ge", "Ge", "Ge", "W", "W", "W", "Ge", "W", "Ge", "Ge", "Ge", "W", "W", "W", "W", "W", "W", "Ge", "Ge", "Ge", "Ge", "Ge", "Ge", "Ge", "Ge", "Ge", "Ge", "Ge", "Ge", "Ge", "Ge", "Ge", "Ge", "Ge", "Ge", "Ge", "Ge", "W", "W", "W", "W", "W", "Ge", "Ge", "Ge", "Ge", "Ge", "Ge", "Ge", "Ge", "Ge", "Ge", "W", "W", "W", "W", "W"], "cartesian_positions_angstrom": [[-3.187, -0.162, -18.249], [-10.062, -7.24, -18.267], [-5.887, -0.209, -18.224], [-7.336, -7.307, -18.241], [-7.356, -2.536, -18.165], [-1.769, -2.61, -18.131], [-4.567, -2.577, -18.322], [-5.908, -4.871, -18.142], [-11.531, -9.645, -18.044], [-3.252, -4.877, -18.011], [-8.707, -4.917, -18.19], [-4.504, -7.277, -18.189], [-8.71, -9.599, -18.13], [-0.322, -0.141, -18.172], [-5.799, -9.643, -17.965], [-2.051, -0.835, -16.082], [-5.952, -6.782, -16.043], [-5.516, -2.652, -15.949], [-4.488, -0.176, -16.016], [-8.705, -7.225, -16.028], [-8.655, -2.605, -15.94], [-3.065, -7.28, -15.958], [-1.822, -4.894, -15.868], [-7.152, -0.434, -15.812], [-7.388, -9.678, -15.768], [-9.936, -9.71, -15.708], [-7.63, -4.901, -15.68], [-7.936, -1.327, -13.746], [-3.948, -1.11, -13.717], [-4.29, -7.395, -13.782], [-2.023, -2.839, -13.698], [-8.532, -7.421, -13.528], [-6.415, -8.876, -13.412], [-5.856, -2.794, -13.344], [-10.577, -8.962, -13.212], [-4.128, -5.893, -11.632], [-2.098, -4.325, -11.581], [-8.384, -5.817, -11.59], [-4.116, 0.025, -11.46], [-6.221, -4.445, -11.478], [-0.058, -0.116, -11.494], [-6.204, -10.341, -11.367], [-10.479, -10.504, -11.257], [-4.12, -7.326, -9.466], [-8.336, -7.332, -9.466], [-4.163, -1.488, -9.391], [-8.36, -1.559, -9.392], [-2.114, -2.996, -9.388], [-6.234, -2.978, -9.374], [-6.221, -8.777, -9.358], [-10.41, -8.835, -9.331], [-6.249, -10.316, -7.312], [-2.078, -4.447, -7.296], [-8.35, -0.014, -7.33], [-8.341, -5.922, -7.327], [-4.161, -5.91, -7.321], [-6.253, -4.447, -7.293], [-4.16, 0.003, -7.312], [-10.433, -10.342, -7.28], [-6.262, -2.952, -5.218], [-2.087, -2.952, -5.218], [-6.262, -8.855, -5.218], [-10.436, -8.855, -5.218], [-8.349, -7.38, -5.218], [-4.174, -7.38, -5.218], [-4.174, -1.476, -5.218], [-8.349, -1.476, -5.218], [-4.174, 0.0, -3.131], [0.0, 0.0, -3.131], [-4.174, -5.904, -3.131], [-8.349, -5.904, -3.131], [-6.262, -4.428, -3.131], [-2.087, -4.428, -3.131], [-6.262, -10.331, -3.131], [-10.436, -10.331, -3.131], [-6.262, -8.855, -1.044], [-10.436, -8.855, -1.044], [-2.087, -2.952, -1.044], [-6.262, -2.952, -1.044], [-4.174, -1.476, -1.044], [-8.349, -1.476, -1.044], [-4.174, -7.38, -1.044], [-8.349, -7.38, -1.044], [-4.174, -5.904, 1.044], [-8.349, -5.904, 1.044], [0.0, 0.0, 1.044], [-4.174, 0.0, 1.044], [-6.262, -10.331, 1.044], [-10.436, -10.331, 1.044], [-2.087, -4.428, 1.044], [-6.262, -4.428, 1.044], [-2.087, -2.952, 3.131], [-6.262, -2.952, 3.131], [-10.436, -8.855, 3.131], [-6.262, -8.855, 3.131], [-4.174, -7.38, 3.131], [-8.349, -7.38, 3.131], [-8.349, -1.476, 3.131], [-4.174, -1.476, 3.131], [0.0, 0.0, 5.218], [-4.174, 0.0, 5.218], [-8.349, -5.904, 5.218], [-4.174, -5.904, 5.218], [-2.087, -4.428, 5.218], [-6.262, -4.428, 5.218], [-10.436, -10.331, 5.218], [-6.262, -10.331, 5.218], [-8.402, -7.374, 7.297], [-4.206, -1.513, 7.284], [-10.495, -8.849, 7.31], [-6.308, -2.964, 7.319], [-8.407, -1.515, 7.29], [-6.296, -8.825, 7.313], [-4.215, -7.341, 7.319], [-2.132, -3.006, 7.353], [-4.219, 0.027, 9.308], [-8.429, -5.925, 9.397], [-0.132, -0.02, 9.344], [-10.536, -10.408, 9.331], [-4.261, -5.87, 9.422], [-6.334, -10.311, 9.39], [-6.369, -4.406, 9.452], [-2.152, -4.409, 9.526], [-8.37, -7.611, 11.332], [-4.293, -7.542, 11.353], [-10.516, -8.945, 11.404], [-4.244, -1.384, 11.407], [-6.394, -2.749, 11.394], [-8.527, -1.315, 11.548], [-2.201, -2.913, 11.677], [-6.294, -9.121, 11.688], [-8.789, -6.123, 13.284], [-4.077, -6.343, 13.54], [-4.897, -0.207, 13.588], [-4.331, -11.47, 13.549], [-2.265, -4.474, 13.741], [-10.579, -9.942, 13.742], [-6.819, -10.525, 13.978], [-6.001, -3.148, 13.971], [-6.448, -5.513, 14.092], [-7.238, -8.819, 15.588], [-8.671, -6.67, 16.058], [-2.921, -6.775, 16.032], [-2.91, -1.949, 16.017], [-8.651, -1.984, 15.977], [-4.46, -9.064, 16.031], [-5.68, -11.488, 16.091], [-9.952, -9.107, 16.145], [-5.662, -1.902, 16.107], [-11.244, -11.458, 16.126], [-1.611, -4.301, 16.234], [-7.21, -4.293, 16.144], [-4.32, -4.341, 16.149], [-8.485, -11.352, 16.223], [-5.676, -6.731, 16.116], [-9.874, -6.707, 18.445], [-5.703, -9.091, 18.444], [-5.74, -4.335, 18.409], [-1.536, -1.97, 18.458], [-9.882, -11.451, 18.474], [-8.515, -9.069, 18.366], [-7.086, -1.987, 18.368], [-11.256, -9.068, 18.378], [-4.341, -1.976, 18.405], [-7.073, -6.733, 18.366], [-4.343, -11.437, 18.405], [-7.039, -11.415, 18.404], [-4.351, -6.711, 18.398], [-2.916, -4.341, 18.433], [-8.548, -4.349, 18.472], [-2.893, -6.712, 20.777], [-7.074, -9.075, 20.746], [-11.239, -11.424, 20.76], [-2.885, -1.987, 20.761], [-7.063, -4.35, 20.757], [-8.542, -6.717, 20.758], [-4.371, -9.069, 20.726], [-8.548, -11.426, 20.752], [-8.537, -1.986, 20.76], [-4.374, -4.347, 20.754], [-5.716, -6.702, 20.76], [-9.891, -9.058, 20.751], [-5.722, -11.429, 20.769], [-5.722, -2.003, 20.774], [-1.55, -4.357, 20.748], [-11.234, -9.062, 23.098], [-7.085, -11.451, 23.082], [-7.095, -1.976, 23.137], [-2.9, -4.352, 23.084], [-7.079, -6.718, 23.124], [-8.562, -9.058, 23.102], [-4.365, -11.446, 23.066], [-4.386, -1.983, 23.095], [-8.544, -4.356, 23.077], [-4.35, -6.717, 23.138], [-5.721, -9.056, 23.072], [-9.913, -11.419, 23.083], [-1.555, -2.046, 23.081], [-5.714, -4.369, 23.076], [-9.896, -6.678, 23.1]]}}], "notes_on_the_results": {"notes": ["the search could add or remove atoms at the chemical potentials given, as if from a reservoir, and the interface energy includes what that gained; had the two crystals been their only source, with pure elements left over, the same cells would give 1.27 J/m², or less if those elements reacted in turn"]}, "run_times": ["structure search with the learned potential PET-MAD, 5 runs (194 to 214 atoms): 920 to 1,142 s each on 16 vCPUs (AMD EPYC).", "r²SCAN relaxation in our DFT code, 4 runs (194 to 214 atoms): 219 to 432 s each on 60 vCPUs (AMD EPYC, Intel Xeon).", "r²SCAN single point in our DFT code (214 atoms): 792 s on 60 vCPUs (AMD EPYC).", "r²SCAN single point in our DFT code, 3 runs (194 to 200 atoms): 117 to 132 s each on 60 vCPUs (AMD EPYC)."]}